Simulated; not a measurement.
{"material": "amorphous Si₅₃Mg₃₀Sc₁₇ oxide", "family": "silicate, aluminate and oxynitride glasses", "design": {"Al": 0, "Mg": 30, "Sr": 0, "La": 0, "Y": 0, "Sc": 17, "Ta": 0, "Ti": 0, "nitrogen": 0}, "nominal_atomic_percent": {"Si": 20.27, "Mg": 11.47, "Sc": 6.5, "O": 61.76}, "method": "A learned potential (a NEP fitted to r²SCAN) cooled 16 melts of about 400 atoms from 3884 K at 7 K/ps in LAMMPS. Anions were kept from pairing in the melts, and any percentage of N in the name is of the anions. The densities and neighbours are the potential's, at 300 K, over the 16 that stayed amorphous. The mean coordination counts the anions around a cation, which lie within 2.7 Å of Mg, 2.75 Å of Sc and 2.1 Å of Si. The neighbours are counted in the same way. The rest are means over small cells, which the potential quenched faster. r²SCAN in the DFT code relaxed the atoms without spin, in a cell whose volume the potential had set, and HSE06 was run on the result. A gap lies between a cell's highest filled and lowest empty levels at Γ, so tail and defect states count. The formation energy is from the elements' crystals and O₂ and N₂ molecules, with no correction. The quench is many orders of magnitude faster than any real melt's, and the glass has no hydrogen or pores, so a deposited film may be denser or lighter. This composition may crystallise or unmix when it is really melted.", "check_against_measurements": {"summary": "This method's density was compared with 56 measurements on bulk silicate, aluminate and oxynitride glasses, of which 23 were new after the potential's last refit. It was 4% low on average and 11% low at worst, in the only glass with Ta, and a change between two glasses was off by 3.7% (root mean square). Only one glass had Ti, and every one with nitrogen also had Mg, Sr, Sc, Y or La. The number density is the same quantity over the known mean mass, so it has the same errors. No deposited film was compared, and nor was any gap, formation energy or coordination number.", "properties": {"density": {"bar": "met", "least_change_taken_as_resolved": "8%"}, "number density": {"bar": "met", "least_change_taken_as_resolved": "8%"}}}, "density_g_per_cm3": {"mean": 2.726, "standard_error": 0.008}, "atoms_per_nm3": {"mean": 77.125, "standard_error": 0.217}, "mean_coordination": {"mean": 4.534, "standard_error": 0.008}, "formation_energy_ev_per_atom": {"mean": -3.051, "standard_error": 0.01}, "r2scan_gap_ev": {"mean": 4.471, "standard_error": 0.069}, "hse06_gap_ev": {"mean": 5.661, "standard_error": 0.039}, "each_glass_density_g_per_cm3": [2.727, 2.682, 2.742, 2.728, 2.75, 2.752, 2.728, 2.689, 2.75, 2.742, 2.699, 2.752, 2.723, 2.775, 2.717, 2.658], "neighbours": {"Mg": {"O": {"number": 4.823, "distance_angstrom": 2.088}}, "Sc": {"O": {"number": 5.678, "distance_angstrom": 2.155}}, "Si": {"O": {"number": 4.004, "distance_angstrom": 1.633}}}, "small_cells": {"asked": 6, "relaxed": 6, "with_hse06": 6, "whose_relaxation_ended_early": 0, "with_crystalline_order": 0}, "run_times": ["a learned potential's quench at 7 K/ps in LAMMPS, 4 melts to a run, 4 runs (400 atoms): 4,055 to 4,276 s each on 4 vCPUs (AMD EPYC).", "a learned potential's quench of 6 small cells in LAMMPS (81 atoms): 351 s on 4 vCPUs (AMD EPYC).", "r²SCAN relaxation, 6 runs (76 to 81 atoms): 28 to 47 s each on 16 vCPUs (Intel Xeon).", "r²SCAN single point, 6 runs (76 to 81 atoms): 7 to 19 s each on 16 vCPUs (Intel Xeon).", "HSE06 single point, 6 runs (76 to 81 atoms): 15 to 30 s each on 16 vCPUs (Intel Xeon)."]}